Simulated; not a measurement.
{"material": "Two layers of WS₂, parallel, at +2% biaxial strain", "series": ["Two layers of WS₂, parallel: the biaxial strain changes"], "method": "Plane-wave PAW DFT in VASP, with static nuclei and a dipole correction, for a free-standing stack. It's relaxed in r²SCAN+rVV10 at 380 eV and 12×12 k-points, and again in each of rev-vdW-DF2, optB86b-vdW and LDA, on that method's own lattice. The lattice is the lone layer's, with the stated strain (positive is tensile). HSE06-D3(BJ) gives single points on the r²SCAN+rVV10 structures, at 350 eV and 9×9 k-points. Levels are generalised Kohn–Sham ones, on the mesh and the lines of symmetry, or for HSE06 on its mesh and at the main method's edges and valleys. Spin–orbit coupling is left out unless it's named, and starts with spin were tried in r²SCAN+rVV10. Each layer's type of structure is assumed, and it may never have been made in that form. The whole upper layer is shifted along the cell's long diagonal, and at each shift only its mean place in the plane is held. Each stacking keeps its symmetry, which in the hollows is threefold. Barriers and stresses are read from a Fourier series through those energies and slopes. Real bilayers switch by moving their walls, so the barrier gives no coercive field. The FFT grids are set by hand, so that compared runs share them, and VASP warns wherever one is under its accurate size.", "definitions": "In the eclipsed stacking the facing anions lie over each other, and the hollow ones are a third and two thirds of the cell's long diagonal from it. A stacking's letters are its planes' sites from the bottom, with capitals for the anions and a space between layers. Two layers are parallel if the sites run the same way from the first plane of each to its second. The binding energy is against the layers alone on the same lattice, per area of one interface, and a spacing is between the facing planes of atoms. The potential's step is the electrostatic potential in the vacuum above less that below, and so is positive where the dipole points up. An electron's vacuum level is that much higher below than above. The polarisation is the dipole per area, which is ε₀ times the step. The moved electrons are those that cross the middle of a gap as the layers are put together.", "known_errors": ["Against measurements, r²SCAN+rVV10's mean absolute error, as a share of their mean, is 16% for the steps of BN's and four dichalcogenides' parallel stacks of 2 to 6 layers (chiefly Wang et al., arXiv:2108.07659, and Cao et al., arXiv:2407.20303; 14 values, mostly too low; 18% in changes between like cases, with 13 of 16 the right way; mark met); 2.8% for a BN bilayer's steps up to 1.7 GPa (arXiv:2609.30491; 5 values, mostly too high; 13% in changes between like cases, with 10 of 10 the right way; mark met); 6% for the splittings at K between the layers of WSe₂ (2 values; 36% in changes between like cases, with 1 of 1 the right way; mark met); 7% for bilayers' shear modes (10 values, mostly too low; 29% in changes between like cases, with 4 of 4 the right way; mark met); 6% for their breathing modes (7 values, mostly too low; 48% in changes between like cases, with 5 of 5 the right way; mark met); 51% for a shear wall's width in WS₂ (Weston et al., arXiv:1911.12664, who don't define it; 1 value, too high; mark missed); 0.3% for hexagonal layers' lattice constants, against their bulk crystals' (11 values, mostly too high; 2.2% in changes between like cases, with 53 of 53 the right way; mark met); 1.6% for the distances between layers' middles, against their bulk crystals' (13 values, mostly too high; 3.4% in changes between like cases, with 67 of 67 the right way; mark met). The marks are our own, and were set beforehand.", "Barriers and binding energies weren't checked against measurements. In an early sample of these bilayers, the bridge's energy differs from the RPA's by 6% (40 cases, and 30% at worst) in r²SCAN+rVV10, and by 77% (40 cases, mostly above, and 124% at worst) in HSE06-D3(BJ). Neither the RPA nor HSE06-D3(BJ) has its own spacings, on which that energy depends steeply.", "The LDA has no long-range dispersion. Its binding energies in an early sample of bilayers differ from r²SCAN+rVV10's by 34% (144 cases, mostly below, and 50% at worst).", "In an early sample, Quantum ESPRESSO differs from VASP by 7% (47 cases, mostly below, and at worst −9.9 against +1.9 mV) in the step, and 11% (56 cases, mostly below, and 18% at worst) in the bridge's energy. Each such percentage is the sum of the differences' sizes over the sum of the values'. A later case can differ by more than the sample's worst.", "A Janus layer's own step differs between the codes through Quantum ESPRESSO's potentials, which were made for PBE. In one MoSSe layer its step is 11% under VASP's with PseudoDojo's and 5% over with SG15's, while harder potentials move VASP's by under 2%.", "Band edges and gaps weren't checked against measurements. These methods' gaps, HSE06's included, are usually under a free layer's quasiparticle gap."], "layers_from_the_bottom": [{"layer": "WS₂", "structure": "trigonal prismatic (H)", "r²SCAN+rVV10": {"own_lattice_constant_A": 3.173, "strain_percent": 2.0, "size_of_its_own_step_V": 0.0}}], "symmetry": "The two hollow stackings are each other's mirror images, with the same energy and opposite dipoles. So only the first is listed, and the bridge and the eclipsed stacking have no vertical dipole.", "lattice_constant_A": {"r²SCAN+rVV10": 3.237, "rev-vdW-DF2": 3.234, "optB86b-vdW": 3.232, "LDA": 3.193}, "binding_energy_in_the_lower_hollow_meV_per_A2": {"r²SCAN+rVV10": 20.99, "LDA": 12.39}, "stackings": {"first hollow": {"sites": "AbA BcB", "spacing_A": {"r²SCAN+rVV10": 3.111, "rev-vdW-DF2": 3.027, "optB86b-vdW": 3.041, "LDA": 2.903}, "potential's_step_mV": {"r²SCAN+rVV10": -59.1, "rev-vdW-DF2": -67.7, "optB86b-vdW": -64.2, "LDA": -89.8, "HSE06-D3(BJ)": -53.3}, "upward_force_left_on_the_upper_layer_eV_per_A_per_cell": {"HSE06-D3(BJ)": -0.132}, "electrons_moved_up_1e12_per_cm2": {"r²SCAN+rVV10": [1.88]}, "rise_of_the_mean_potential_at_the_atoms_between_the_layers_mV": {"r²SCAN+rVV10": -59.0, "rev-vdW-DF2": -67.2, "rev-vdW-DF2 with spin–orbit coupling": -66.6, "optB86b-vdW": -63.7, "LDA": -88.8, "HSE06": -53.1}, "shear_mode_of_rigid_layers_per_cm": {"r²SCAN+rVV10": 16.9, "rev-vdW-DF2": 17.9, "optB86b-vdW": 17.6, "LDA": 20.1}, "breathing_mode_of_rigid_layers_per_cm": {"r²SCAN+rVV10": 29.1, "rev-vdW-DF2": 30.0, "optB86b-vdW": 29.6, "LDA": 30.4}, "gap_eV": {"r²SCAN+rVV10": 1.016, "rev-vdW-DF2": 0.989, "rev-vdW-DF2 with spin–orbit coupling": 0.939, "optB86b-vdW": 1.013, "LDA": 0.957, "HSE06": 1.383}, "valence_and_conduction_edges_against_the_vacuum_above_eV": {"r²SCAN+rVV10": [-5.428, -4.412], "rev-vdW-DF2": [-5.461, -4.472], "rev-vdW-DF2 with spin–orbit coupling": [-5.459, -4.519], "optB86b-vdW": [-5.426, -4.413], "LDA": [-5.391, -4.434], "HSE06": [-5.634, -4.251]}, "their_places": {"r²SCAN+rVV10": ["Γ, with 46% and 54% on the layers from the bottom", "K, with 100% and 0% on the layers from the bottom"], "rev-vdW-DF2 with spin–orbit coupling": ["Γ, with 46% and 55% on the layers from the bottom", "K, with 100% and 0% on the layers from the bottom"], "HSE06": ["Γ, with 46% and 54% on the layers from the bottom", "K, with 100% and 0% on the layers from the bottom"]}, "splitting_of_the_top_two_filled_levels_at_K_meV": {"r²SCAN+rVV10": 66.0, "rev-vdW-DF2": 76.0, "rev-vdW-DF2 with spin–orbit coupling": 76.0, "optB86b-vdW": 72.0, "LDA": 102.0, "HSE06": 59.0}}, "bridge": {"sites": "midway between the hollows", "energy_over_the_first_hollow_meV_per_cell": {"r²SCAN+rVV10": 14.93, "LDA": 19.05, "HSE06-D3(BJ)": 26.62}, "spacing_A": {"r²SCAN+rVV10": 3.221, "LDA": 3.049}, "upward_force_left_on_the_upper_layer_eV_per_A_per_cell": {"HSE06-D3(BJ)": -0.124}}, "eclipsed": {"sites": "AbA AbA", "energy_over_the_first_hollow_meV_per_cell": {"r²SCAN+rVV10": 70.1, "optB86b-vdW": 70.99, "LDA": 69.06, "HSE06-D3(BJ)": 126.75}, "spacing_A": {"r²SCAN+rVV10": 3.73, "rev-vdW-DF2": 3.649, "optB86b-vdW": 3.654, "LDA": 3.671}, "upward_force_left_on_the_upper_layer_eV_per_A_per_cell": {"HSE06-D3(BJ)": -0.103}}}, "sliding_between_the_hollows": {"change_in_the_step_from_the_first_to_the_second_mV": {"r²SCAN+rVV10": 118.1, "rev-vdW-DF2": 135.5, "optB86b-vdW": 128.4, "LDA": 179.5, "HSE06-D3(BJ)": 106.6}, "half_the_change_in_polarisation_pC_per_m": {"r²SCAN+rVV10": 0.523, "rev-vdW-DF2": 0.6, "optB86b-vdW": 0.568, "LDA": 0.795, "HSE06-D3(BJ)": 0.472}, "methods_agree_on_that_change's_sign": "yes", "barrier_from_the_lower_hollow_meV_per_cell": {"r²SCAN+rVV10": 14.93, "LDA": 19.05}, "barrier_from_the_lower_hollow_meV_per_A2": {"r²SCAN+rVV10": 1.645, "LDA": 2.157}, "largest_shear_stress_out_of_the_lower_hollow_MPa": {"r²SCAN+rVV10": 445.0, "optB86b-vdW": 474.0, "LDA": 601.0}}, "lone_wall_between_opposite_domains": {"model": "These are worked out from each method's sliding curve and the layer's stiffness, by the continuum Frenkel–Kontorova model of two flat sheets that share the strain, and not from a cell with a wall in it. A shear wall runs along the slip, and a tensile one across it. The width is the slip over its steepest gradient.", "layer's_C11_and_C12_N_per_m": {"r²SCAN+rVV10": [138.0, 31.2], "rev-vdW-DF2": [129.6, 27.4], "optB86b-vdW": [130.5, 27.7], "LDA": [136.7, 28.6]}, "shear_wall's_energy_eV_per_nm": {"r²SCAN+rVV10": 0.926, "rev-vdW-DF2": 0.956, "optB86b-vdW": 0.935, "LDA": 1.064}, "shear_wall's_width_nm": {"r²SCAN+rVV10": 4.21, "rev-vdW-DF2": 3.9, "optB86b-vdW": 4.0, "LDA": 3.65}, "tensile_wall's_energy_eV_per_nm": {"r²SCAN+rVV10": 1.488, "rev-vdW-DF2": 1.522, "optB86b-vdW": 1.49, "LDA": 1.692}, "tensile_wall's_width_nm": {"r²SCAN+rVV10": 6.76, "rev-vdW-DF2": 6.21, "optB86b-vdW": 6.38, "LDA": 5.8}}, "r²SCAN+rVV10_along_the_long_diagonal": {"shift_from_the_eclipsed_stacking_A": [0.0, 0.934, 1.869, 2.336, 2.803], "energy_meV_per_cell": [70.1, 44.59, 0.0, 8.54, 14.93], "spacing_A": [3.73, 3.465, 3.111, 3.171, 3.221], "potential's_step_mV": [0.0, -9.4, -59.1, -37.9, 0.0]}, "r²SCAN+rVV10_structure_in_the_first_hollow": {"cell_A": [[2.8031, -1.6184, 0.0], [2.8031, 1.6184, 0.0], [0.0, 0.0, 24.0]], "fractional_positions": {"S": "0.0000 0.0000 0.3066; 0.0000 0.0000 0.4352; 0.3333 0.3333 0.5648; 0.3333 0.3333 0.6934", "W": "0.3333 0.3333 0.3709; 0.6667 0.6667 0.6291"}}, "run_times": ["r²SCAN+rVV10 relaxation in VASP, 8 runs (3 to 6 atoms): 62 to 444 s each on 8 vCPUs (AMD EPYC, Intel Xeon).", "r²SCAN+rVV10 relaxation in VASP, 4 runs (6 atoms): 198 to 270 s each on 16 vCPUs (AMD EPYC).", "r²SCAN+rVV10 single point and bands in VASP (6 atoms): 141 s on 16 vCPUs (AMD EPYC).", "r²SCAN+rVV10 single points in VASP (6 atoms): 408 s on 8 vCPUs (AMD EPYC).", "rev-vdW-DF2 relaxation in VASP, 10 runs (3 to 6 atoms): 28 to 208 s each on 8 vCPUs (AMD EPYC, Intel Xeon).", "rev-vdW-DF2 single point and bands in VASP (6 atoms): 96 s on 8 vCPUs (AMD EPYC).", "rev-vdW-DF2 single point and bands with spin–orbit coupling in VASP (6 atoms): 372 s on 16 vCPUs (AMD EPYC).", "rev-vdW-DF2 single points in VASP (6 atoms): 197 s on 8 vCPUs (AMD EPYC).", "optB86b-vdW relaxation in VASP, 10 runs (3 to 6 atoms): 44 to 183 s each on 8 vCPUs (AMD EPYC, Intel Xeon).", "optB86b-vdW single point and bands in VASP (6 atoms): 118 s on 8 vCPUs (AMD EPYC).", "optB86b-vdW single points in VASP (6 atoms): 177 s on 8 vCPUs (Intel Xeon).", "LDA relaxation in VASP, 10 runs (3 to 6 atoms): 19 to 310 s each on 8 vCPUs (AMD EPYC, Intel Xeon).", "LDA single point and bands in VASP (6 atoms): 93 s on 8 vCPUs (AMD EPYC).", "LDA single points in VASP (6 atoms): 167 s on 8 vCPUs (AMD EPYC).", "HSE06-D3(BJ) single point in VASP, 3 runs (6 atoms): 431 to 1,009 s each on 32 vCPUs (AMD EPYC, Intel Xeon).", "r²SCAN+rVV10 single points with spin in VASP (6 atoms): 526 s on 8 vCPUs (AMD EPYC).", "r²SCAN+rVV10 single points of the layers, together and alone, in VASP (6 atoms): 184 s on 8 vCPUs (AMD EPYC)."]}